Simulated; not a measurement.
{"formula": "CuAgIn2", "space_group": "Amm2", "property": "orbital make-up of the electronic states", "method": {"name": "r²SCAN, with Löwdin's projections of the states", "program": "our DFT code", "known_error": "In our tests on 61 crystals, our DFT code and VASP agreed within 0.05 eV on a centre and 1 point on a share nine times in ten, but another choice of orbitals often changes a share by 10 to 60% of itself, and typically moves a centre by 0.1 eV, or by 0.3 for an early metal's d and 0.7 for a metal's p."}, "notes": ["Our DFT code projects the states on free atoms' orbitals, made orthogonal by Löwdin's method, and our own script averages over energy, so counts and shares are approximate.", "A shell's centre is the mean energy of the middle 80% of its filled states, over all its element's atoms, and its marks are the means around their 10% and 90% points. Its count includes its share of the bonds, so a formally empty shell has one too.", "Energies are from the Fermi level, and states are counted down to −12 eV, or −17 for In 5s and In 5p. A shell may have gaps between its marks, so its centre is a mean and needn't be a level. Weight in a distant band can pull a mark far out, and the centre too.", "Densities of states are of both spins, and are converged to about 5%, except beside narrow peaks and in dips. Those at the Fermi level are averaged over about 0.1 eV, so beside a steep edge they take in its tail.", "The rest of the states lies in shells that aren't named, such as most elements' outer s, or in no orbital, as between the atoms. Most metals' empty p shells aren't projected on, so their neighbours' counts and shares take in part of that weight.", "These states are calculated without spin–orbit coupling, which would split In 5p."], "values": {"filled_shells": {"Cu 3d": {"electrons_per_atom": 9.8, "centre_eV": -3.01, "lower_mark_eV": -3.8, "upper_mark_eV": -2.4}, "Ag 4d": {"electrons_per_atom": 9.7, "centre_eV": -5.56, "lower_mark_eV": -6.3, "upper_mark_eV": -4.3}, "In 5s": {"electrons_per_atom": 1.3, "centre_eV": -5.19, "lower_mark_eV": -8.5, "upper_mark_eV": -1.0}, "In 5p": {"electrons_per_atom": 2.1, "centre_eV": -3.48, "lower_mark_eV": -7.5, "upper_mark_eV": -0.6}}, "states_at_the_fermi_level_per_eV_per_atom": 0.3, "mean_states_per_eV_per_atom_in_ranges_from_the_fermi_level": {"−1.5 to 0 eV": 0.36, "−0.3 to 0 eV": 0.33, "0 to 0.3 eV": 0.29, "0 to 1.5 eV": 0.29}, "shares_at_the_fermi_level_percent": {"In 5p": 57, "In 5s": 18, "Cu 3d": 6, "Ag 4d": 4, "the rest": 15}, "states_at_the_fermi_level_per_eV_per_atom_of_its_element": {"Cu 3d": 0.076, "Ag 4d": 0.046, "In 5s": 0.11, "In 5p": 0.34}}, "structure": {"cell": {"a": 4.335, "b": 3.45, "c": 10.32}, "sites": [["Cu", "2a", 0, 0, 0], ["Ag", "2b", 0.5, 0, 0.1531], ["In", "2a", 0, 0, 0.7368], ["In", "2b", 0.5, 0, 0.4281]], "relaxed_in": "r²SCAN", "starting_structure": "a calculated one from the Alexandria database"}, "ground_state": {"method": "r²SCAN", "program": "our DFT code", "energy_above_hull_meV_per_atom": 101, "magnetic_order": "none"}, "notes_on_the_results": {"notes": ["Within 1.5 eV of the Fermi level the density of states, per eV and atom and averaged over about 0.1 eV, is highest (0.40) at the lower end of that range. Within 1.5 eV of the Fermi level it is lowest (0.27) at +0.55 eV.", "The remaining notes are on the crystal's structure and ground state.", "The crystal's relaxation began in space group Pm with 4 atoms in the primitive cell, and ended within 0.03 Å of the higher symmetry of space group Amm2."]}, "run_times": {"this_property": ["Our DFT code, r²SCAN single point with density of states (4 atoms, 616 k-points, 3,900-point k-mesh for the density of states): 25 s on 16 vCPUs (AMD EPYC)."]}}